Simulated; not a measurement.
{"formula": "TaCoAu2", "space_group": "P4mm", "property": "orbital make-up of the electronic states", "method": {"name": "r²SCAN, with Löwdin's projections of the states", "program": "our DFT code", "known_error": "In our tests on 61 crystals, our DFT code and VASP agreed within 0.05 eV on a centre and 1 point on a share nine times in ten, but another choice of orbitals often changes a share by 10 to 60% of itself, and typically moves a centre by 0.1 eV, or by 0.3 for an early metal's d and 0.7 for a metal's p."}, "notes": ["Our DFT code projects the states on free atoms' orbitals, made orthogonal by Löwdin's method, and our own script averages over energy, so counts and shares are approximate.", "A shell's centre is the mean energy of the middle 80% of its filled states, over all its element's atoms, and its marks are the means around their 10% and 90% points. Its count includes its share of the bonds, so a formally empty shell has one too.", "Energies are from the Fermi level, and states are counted down to −12 eV, or −17 for Ta 5d. A shell may have gaps between its marks, so its centre is a mean and needn't be a level. Weight in a distant band can pull a mark far out, and the centre too.", "Densities of states are of both spins, and are converged to about 5%, except beside narrow peaks and in dips. Those at the Fermi level are averaged over about 0.1 eV, so beside a steep edge they take in its tail.", "The rest of the states lies in shells that aren't named, such as most elements' outer s, or in no orbital, as between the atoms. Most metals' empty p shells aren't projected on, so their neighbours' counts and shares take in part of that weight.", "These states are calculated without spin–orbit coupling, which would split Au 5d and Ta 5d.", "The remaining notes are on the crystal's structure and ground state.", "r²SCAN puts the magnetic metals Cr, Fe and Co too low in energy beside many of their compounds, so one that has been made can seem unstable, most of all where that element is among its competing phases.", "r²SCAN can give a metal moments that are too large, or that the real one lacks, and can choose the wrong order."], "structure": {"cell": {"a": 3.215, "c": 6.188}, "sites": [["Ta", "1a", 0, 0, 0], ["Co", "1b", 0.5, 0.5, 0.2128], ["Au", "1a", 0, 0, 0.4545], ["Au", "1b", 0.5, 0.5, 0.7328]], "relaxed_in": "r²SCAN", "starting_structure": "a calculated one from the Alexandria database"}, "values": {"filled_shells": {"Ta 5d": {"electrons_per_atom": 4.1, "centre_eV": -2.97, "lower_mark_eV": -6.3, "upper_mark_eV": -0.5}, "Co 3d": {"electrons_per_atom": 7.7, "centre_eV": -2.81, "lower_mark_eV": -4.8, "upper_mark_eV": -1.3}, "Au 5d": {"electrons_per_atom": 9.6, "centre_eV": -5.13, "lower_mark_eV": -6.8, "upper_mark_eV": -2.9}}, "states_at_the_fermi_level_per_eV_per_atom": 0.59, "mean_states_per_eV_per_atom_in_ranges_from_the_fermi_level": {"−1.5 to 0 eV": 0.55, "−0.3 to 0 eV": 0.51, "0 to 0.3 eV": 0.55, "0 to 1.5 eV": 0.7}, "shares_at_the_fermi_level_percent": {"Ta 5d": 46, "Co 3d": 22, "Au 5d": 10, "the rest": 22}, "states_at_the_fermi_level_per_eV_per_atom_of_its_element": {"Ta 5d": 1.09, "Co 3d": 0.52, "Au 5d": 0.12}}, "ground_state": {"method": "r²SCAN", "program": "our DFT code", "energy_above_hull_meV_per_atom": 89, "magnetic_order": "antiferromagnetic"}, "notes_on_the_results": {"notes": ["Within 1.5 eV of the Fermi level the density of states, per eV and atom and averaged over about 0.1 eV, is highest (0.93) at +0.80 eV. Within 1.5 eV of the Fermi level it is lowest (0.35) at −0.45 eV."]}, "run_times": {"this_property": ["Our DFT code, r²SCAN single point with density of states (8 atoms, 384 k-points, 2,475-point k-mesh for the density of states, spin-polarised): 20 s on 16 vCPUs (AMD EPYC)."]}}